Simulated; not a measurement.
{"formula": "K4Ba2SnP4", "space_group": "Cc", "property": "Bader charges", "method": {"name": "r²SCAN+rVV10, with Bader's analysis of the density", "program": "our DFT code", "known_error": "In our tests on over 100 crystals, our DFT code's and VASP's mean charges of an element differed by 0.01 e in the median, and by about 0.3 e at most, in perchlorates, where our DFT code's match a calculation with all the electrons."}, "notes": ["A Bader charge is not an oxidation state: in a salt it's usually smaller, and in an alloy it also counts how the atoms share the space.", "Our own script averages the atoms' charges, and gives any maximum of the density on a bond between two like atoms of a non-metal or metalloid to those atoms.", "The values leave out spin–orbit coupling."], "caution": "The crystal's structure or ground state is in some doubt; see the notes after the results.", "values": {"mean_charges_e": {"K": 0.74, "Ba": 1.32, "Sn": 0.79, "P": -1.6}, "mean_basin_volumes_Å3": {"K": 23.5, "Ba": 29.4, "Sn": 21.4, "P": 42.8}}, "structure": {"cell": {"a": 10.289, "b": 17.742, "c": 7.79, "beta": 91.97}, "sites": [["K", "4a", 0, 0.0713, 0], ["K", "4a", 0.0809, 0.2362, 0.7033], ["K", "4a", 0.0893, 0.4275, 0.5467], ["K", "4a", 0.2971, 0.3547, 0.0216], ["Ba", "4a", 0.2877, 0.0269, 0.6988], ["Ba", "4a", 0.4996, 0.2371, 0.7072], ["Sn", "4a", 0.2962, 0.1666, 0.3184], ["P", "4a", 0.0886, 0.097, 0.4061], ["P", "4a", 0.2891, 0.3017, 0.421], ["P", "4a", 0.298, 0.16, 0.9888], ["P", "4a", 0.4953, 0.0958, 0.4403]], "relaxed_in": "r²SCAN+rVV10", "starting_structure": "a calculated one from the Materials Project"}, "ground_state": {"method": "r²SCAN+rVV10", "program": "our DFT code", "energy_above_hull_meV_per_atom": 0, "magnetic_order": "none"}, "notes_on_the_results": {"notes": ["The basins leave out 3% of the cell, where the density is under 0.001 electrons per bohr³.", "The remaining notes are on the crystal's structure and ground state.", "At its size, the gap in r²SCAN+rVV10 is typically 20 to 40% too narrow, by our tests, and can be under half the real one."]}, "run_times": {"this_property": ["Our DFT code, r²SCAN+rVV10 single point with Bader charges (22 atoms, 64 k-points): 19 s on 16 vCPUs (AMD EPYC)."]}}